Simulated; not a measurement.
{"formula": "TaV2MoO6", "space_group": "R3", "property": "electronic permittivity and Born charges", "method": {"name": "HSE06 perturbation theory, with the ions held, on the structure from r²SCAN+U (U = 1 eV on V and 2.7 eV on Mo), in its magnetic order", "program": "dft", "known_error": "In our tests of HSE06 on 15 magnetic insulators, beside four in which it gave no value or didn't finish, the electronic permittivity was typically 6% from the measured one, and no crystal's mean error was much over 10%, except in two compounds of Eu, whose values were 20 and 51% too high, but no tested crystal had a moment on a 4d or 5d metal."}, "notes": ["The indices and the reflectance, at normal incidence, hold well below the gap and above the vibrations, and the polarisability is by Clausius and Mossotti's relation. A single permittivity is a mean over directions, and the single index and the reflectance follow from the mean electronic permittivity. The principal indices are listed lowest first, and the birefringence is their spread.", "Tensors have x along a and y in the plane of a and b, and a Born tensor is that of the atom at its site's listed position, with a row for each direction of the field. An element's sites are numbered in the structure's order.", "The structure's stability wasn't tested in HSE06.", "The values leave out spin–orbit coupling.", "The remaining notes are on the crystal's structure and ground state.", "The gap in r²SCAN+U may be too narrow, but a U on Mo or W can also open a gap in a crystal that is really a metal.", "r²SCAN+U can choose the wrong magnetic order, or give one to a crystal that really has none."], "caution": "The crystal's structure or ground state is in some doubt; see the notes after the results.", "values": {"electronic_permittivity": 6.49, "refractive_index": 2.55, "principal_refractive_indices": [2.52, 2.52, 2.601], "birefringence": 0.081, "reflectance_below_the_gap": 0.19, "electronic_polarisability_Å3_per_formula_unit": 17.4, "electronic_permittivity_tensor": [[6.35, 0, 0], [0, 6.35, 0], [0, 0, 6.76]], "born_charges_e": [{"site": "Ta", "mean": 7.6, "tensor": [[7.52, -0.78, 0], [0.78, 7.52, 0], [0, 0, 7.75]]}, {"site": "V1", "mean": 1.53, "tensor": [[1.6, -0.02, 0], [0.02, 1.6, 0], [0, 0, 1.41]]}, {"site": "V2", "mean": 1.24, "tensor": [[1.22, 0.12, 0], [-0.12, 1.22, 0], [0, 0, 1.3]]}, {"site": "Mo", "mean": 3.82, "tensor": [[3.61, 0.26, 0], [-0.26, 3.61, 0], [0, 0, 4.23]]}, {"site": "O1", "mean": -2.34, "tensor": [[-2.24, 0.52, -1.1], [0.15, -2.21, -0.05], [-1.07, -0.06, -2.57]]}, {"site": "O2", "mean": -2.39, "tensor": [[-1.8, -0.33, -0.68], [-0.24, -3.04, -0.88], [-0.89, -1.3, -2.32]]}]}, "structure": {"cell": {"a": 5.182, "c": 14.574}, "sites": [["Ta", "3a", 0, 0, 0], ["V", "3a", 0, 0, 0.1906], ["V", "3a", 0, 0, 0.6913], ["Mo", "3a", 0, 0, 0.5022], ["O", "9b", 0.0084, 0.7016, 0.0916], ["O", "9b", 0.0193, 0.3326, 0.5979]], "relaxed_in": "r²SCAN+U (U = 1 eV on V and 2.7 eV on Mo)", "starting_structure": "a calculated one from the Alexandria database"}, "ground_state": {"method": "r²SCAN+U", "program": "dft", "energy_above_hull_meV_per_atom": 69, "magnetic_order": "antiferromagnetic", "kind_of_order_is_decided_in_this_method": false}, "notes_on_the_results": {"notes": ["The remaining notes are on the crystal's structure and ground state.", "The lowest calculated mixture of competing phases rests on the fitted energy of Mo, with which that metal's compounds are usually off by 0.1 eV for each of its atoms, and seldom by over 0.3. Alloys and other metal-rich compounds of Mo are left out in r²SCAN+U, and one of them might lower the mixture.", "The magnetic order is undecided, since the runs disagree on how the lowest states rank."]}, "run_times": {"this_property": ["HSE06 single point (20 atoms, 25 k-points, spin-polarised): 20 s on 16 vCPUs (AMD EPYC).", "HSE06 DFPT permittivity and Born charges with their ground state (20 atoms, 25 k-points, further k-points of its own for the field's response, spin-polarised): 3.2 min on 32 vCPUs (AMD EPYC).", "Together these used 1.8 vCPU-hours."]}}